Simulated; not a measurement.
{"defect": "a vacancy of O", "place": "0.9 Å into the amorphous SiO₂ from interface 2, Si(110) under SiO₂", "stack": "SiO₂ on Si(110)", "series": ["the O vacancy in a stack of SiO₂ on Si(110), by its depth at interface 2, Si(110) under SiO₂"], "model": "The clean cell has 231 atoms and is 10.9 × 11.5 Å in the plane. It repeats 19 Å of Si and 12 Å of amorphous SiO₂, with no vacuum. In the plane the Si has r²SCAN's lattice constant (a = 5.444 Å). The film is one small, fully bonded network of about 2.3 g/cm³, which stands in for the glass. The channel's atoms with one, two and three bonds to O number 10, 1 and 0 at interface 1, and 10, 0 and 0 at interface 2. The cell is one of 48 networks that were annealed by switching bonds under a model of springs, with six H atoms on chosen sorts of site. The learned potential PET-MAD relaxed the lowest, and r²SCAN chose among eight for a low energy, a clean gap, a small field in the channel and a usual density. The cell was aged until 47 anneals and pushes with PET-MAD proposed nothing that r²SCAN put 0.01 eV lower. r²SCAN then relaxed its atoms and its period. A real interface has many local structures, and this is only one.", "method": "Plane-wave PAW DFT in our DFT code, with waves that fade out about a cutoff of 510 eV and end at 561, the one k-point (¼, ¼, ¼) and 0.01 eV of Gaussian smearing. The meta-GGA r²SCAN and the screened hybrid HSE06 each relaxed all the atoms, at a fixed lattice. The learned potential PET-MAD, which knows no charge, relaxed 46 starts near this site and proposed 10 forms. Rough neutral single points, and then the relaxed states' orbitals, suggested which charges could be stable with the Fermi level between about -1.6 and 2.7 eV on HSE06's scale below. No charge past ±4 was tried, nor past ±2 in a cell that differs from the clean one only by an O atom or an added H. r²SCAN relaxed the likeliest forms, and some that were built by rule, with the charge +2, +1, 0, −1 or −2. In each charge that it held, it also relaxed any new form among the lowest two that another learned potential found from those forms and 32 or more distortions. That search had two rounds, whose starts and forms are counted together, repeats included. The second had more and other distortions, and handed up to twice as many forms to r²SCAN. HSE06 relaxed the lowest of them and further starts, with the charge 0. Each charge's lowest state was then solved again, in every functional, with a free spin and a search for lower electronic states. A charge counts only if it stays at the defect. Its periodic images are removed by this study's own solution of Komsa and Pasquarello's model, with a Gaussian charge and a fitted dipole between layers of calculated permittivity, lined up at the far atoms. As a check, HSE06 relaxed each state again in a cell of twice the area, without that search. A layer's band edges are calculated apart, in the same functional on a k-mesh, and lined up by the potential at its inner atoms. They are the bulk material's, and lack a thin layer's confinement, though a monolayer's are those of the lone sheet. A crystal's have r²SCAN's shift from spin–orbit coupling, which nothing else has, and a glass's lie in the tails of its bands. No energy has vibrations or temperature.", "known_errors": "Against 10 measured levels of dangling bonds at Si and SiC under SiO₂, HSE06 was 0.58 eV off on average (28% of the gap). That failed our check, as it did no better between like cases than predicting no change. On Si its +1/0 levels were on average 0.31 eV too low (28%), and its 0/−1 levels 0.13 eV too high (12%). On SiC those of a C adatom over a second-layer C, which may not be the measured centre, were 2.01 eV too high (62%). Against 46 measured levels of main-group defects in bulk crystals, placed in the middle of such stacks' channels, HSE06 gave a value for 43, and was 0.13 eV off on average (7% of the gap). That missed our marks, but beat predicting no change between like cases. Against 24 measured levels of transition metals placed likewise, HSE06 was 0.18 eV off on average (13% of the gap). That passed our check. Against 9 measured levels in insulators, which are less surely assigned, HSE06 gave a value for 7, and was 0.54 eV off on average (8% of the insulator's calculated gap), mostly too low. That missed our marks, but beat predicting no change between like cases. Against 36 measured valence offsets at insulators, HSE06 was 0.73 eV off on average (36% of their size), mostly too low. That missed our marks, but beat predicting no change between like cases. HSE06's isotropic hyperfine couplings were a median of 22% from 9 measured ones. That missed our marks, but beat predicting no change between like cases. This stack's HSE06 barrier for holes from Si into amorphous SiO₂, as a mean over its interfaces, is 0.91 eV (20%) under the median of 4 laboratories' measurements. This stack's HSE06 barrier for electrons from the valence edge of Si into amorphous SiO₂, as a mean over its interfaces, is 0.33 eV (8%) under the median of 2 laboratories' measurements. A 4×4 k-mesh moved r²SCAN's formation energies of seven defects by up to 0.03 eV (about 1%) in a stack on Si that is 12 Å wide, and a Si vacancy's by 0.18 eV (about 5%) in one of 11 Å. The search for forms had one round unless the method says two, and it can miss a lower one, above all in a glass. After one round, a harder search put some charge over 0.1 eV lower in r²SCAN in 18 of 70 random defects, by 0.55 eV on average (19% of those formation energies) and up to 1.3. After two, a third round did so in 8 of 50 others, by 0.47 eV on average (23% of those formation energies) and up to 1.0. A state with fewer than two unpaired electrons had our DFT code's light search for lower electronic states, and its standard one lowered none of 180 such states. In 139 defects, VASP's r²SCAN levels on the same structures differed by 0.02 eV on average (0.8% of the first layer's HSE06 gap).", "notes": ["Other charges were tried only in r²SCAN, which gave none that HSE06 took up. This cell can't show a shallow level.", "The defect may have further levels in its own layer's wider gap, since a charge whose orbital lies in the bands of Si can't be kept on it here."], "conventions": "Edges, levels and orbitals count from each functional's own valence edge of Si, where that layer comes nearest to the defect. A formation energy has the Fermi level there, and exchanges atoms with O₂ molecules. Atoms keep their numbers in the clean stack. The near atoms' places count from the defect's centre, with z across the layers. Each is at its periodic image nearest that, so a bond may cross the cell's edge. An IAO charge is an atom's charge in our DFT code's intrinsic atomic orbitals.", "the_site_in_the_clean_stack_in_HSE06": {"atoms": [{"atom": "O221", "bonds_angstrom": ["Si 1.616", "Si 1.663"], "bond_angles_degrees": [140.3], "iao_charge": -0.89}], "distances_between_its_neighbours_angstrom": [3.08]}, "band_edges_eV": {"HSE06": {"Si": {"valence": 0.0, "conduction": 1.13}, "amorphous SiO₂": {"valence": -3.6, "conduction": 3.87}}, "HISS": {"Si": {"valence": 0.0, "conduction": 1.41}, "amorphous SiO₂": {"valence": -4.09, "conduction": 4.45}}, "TASK": {"Si": {"valence": 0.0, "conduction": 1.0}, "amorphous SiO₂": {"valence": -3.38, "conduction": 5.12}}, "r²SCAN": {"Si": {"valence": 0.0, "conduction": 0.76}, "amorphous SiO₂": {"valence": -3.02, "conduction": 3.34}}, "G₀W₀ from HSE06, in the bulk crystal, on HSE06's scale, with no like correction to the defect's levels": {"known_error": "G₀W₀'s edges aren't shown to be better than the hybrids'. It has no vertex terms or vibrations, its gap of Si is 1.41 eV, or 26% over the 1.12 measured at room temperature, and a start from r²SCAN made seven crystals' gaps 6 to 15% narrower.", "Si": {"valence": -0.55, "conduction": 0.86}}}, "lowest held charges as the Fermi level rises through the gap of Si": {"HSE06": ["0"], "HISS": ["0"], "TASK": ["0"], "r²SCAN": ["0"]}, "charge_states": [{"charge": "0", "formation_energy_eV": {"HSE06": 5.1, "HISS": 5.52, "r²SCAN": 5.21}, "in_HSE06": {"net_spin_moment_mu_B": 0, "atoms": [{"atom": "Si148", "bonds_angstrom": {"O181": 1.616, "O195": 1.626, "O213": 1.636, "Si1": 2.54}, "bond_angles_degrees": [97.0, 102.3, 106.3, 109.0, 111.9, 129.1], "iao_charge": 1.48, "iao_charge_in_the_clean_stack": 1.83}, {"atom": "Si1", "bonds_angstrom": {"Si3": 2.374, "Si7": 2.406, "Si23": 2.485, "Si148": 2.54}, "bond_angles_degrees": [101.0, 101.3, 101.6, 104.2, 110.8, 134.4], "iao_charge": -0.13, "iao_charge_in_the_clean_stack": 0.53}], "distances_across_the_defect_angstrom": {"Si148–Si1": 2.54}, "new_bonds_angstrom": {"Si1–Si148": 2.54}, "largest_move_of_a_host_atom_angstrom": {"within 5 Å": 0.35, "beyond": 0.15}, "included_correction_for_periodic_images_eV": 0.0, "near_atoms_angstrom": {"Si148": [0.3, -0.37, -1.3], "Si1": [0.75, 0.0, 1.17], "O181": [0.31, 1.02, -2.13], "O213": [-0.91, -1.2, -2.02], "O195": [1.67, -1.18, -1.64], "Si7": [2.12, 1.95, 1.51], "Si23": [-0.67, 0.06, 3.2], "Si3": [2.2, -1.82, 1.65], "O216": [0.1, -3.51, 0.07], "O184": [-0.11, 3.67, 0.16], "O231": [-3.14, -1.92, 0.0], "O198": [-3.17, 2.1, -0.04], "O174": [3.18, 2.12, 0.24], "Si134": [0.28, 2.15, -3.28], "O173": [3.45, -1.85, 0.57], "Si149": [-1.9, -1.41, -3.3], "Si151": [2.1, -2.55, -2.41]}}, "change of HSE06's formation energy in a cell of twice the area, eV": 0.0}], "to_add_to_HSE06's_formation_energies_eV": {"with O from amorphous SiO₂ that is in equilibrium with the element Si": -4.29}, "charges_tried_and_not_held": {"r²SCAN": {"+2": "a hole lay in the stack's own filled states, wholly or in part", "+1": "a hole lay in the stack's own filled states, wholly or in part", "−1": "an electron lay in the stack's own empty states, wholly or in part", "−2": "an electron lay in the stack's own empty states, wholly or in part"}}, "agreement_of_the_functionals": {"formation_energies_of_one_sign": "1 of 1"}, "run_times": ["r²SCAN relaxation in our DFT code, 10 runs (230 to 231 atoms): 48 to 267 s each on 16 vCPUs (AMD EPYC, Intel Xeon).", "search of the defect's forms with the learned potential PET-MAD, 2 runs (230 atoms): 425 to 484 s each on 16 vCPUs (AMD EPYC).", "r²SCAN single point with a search for lower states in our DFT code, 2 runs (230 to 231 atoms): 91 to 150 s each on 16 vCPUs (AMD EPYC, Intel Xeon).", "r²SCAN rough single points on the proposed forms in our DFT code, 2 runs (230 atoms): 18 to 93 s each on 16 vCPUs (AMD EPYC, Intel Xeon).", "relaxations with a learned potential, and not DFT, 2 runs (230 atoms): 8 to 10 s each on one shared H100.", "HSE06 relaxation in our DFT code (231 atoms): 241 s on 16 vCPUs (AMD EPYC).", "HSE06 single point with a search for lower states in our DFT code (231 atoms): 36 s on one H100.", "HSE06 relaxation in our DFT code, 3 runs (230 to 462 atoms): 17 to 34 s each on one H200.", "HSE06 single point with a search for lower states in our DFT code (230 atoms): 32 s on one H200.", "HISS single point with a search for lower states in our DFT code (230 atoms): 84 s on one H200.", "HISS single point with a search for lower states in our DFT code (231 atoms): 59 s on one H100.", "TASK single point with a search for lower states in our DFT code, 2 runs (230 to 231 atoms): 85 to 157 s each on 16 vCPUs (AMD EPYC)."]}